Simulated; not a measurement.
{"formula": "CaGeN", "space_group": "P4/nmm", "property": "band gap", "method": {"name": "HSE06, without phonons or spin–orbit coupling", "program": "dft", "known_error": "In our tests HSE06 closed several narrow gaps, of up to 0.3 eV, and an optical one of 0.75 eV. A zero can also be false where the real crystal has a lower symmetry."}, "notes": ["The calculation keeps the crystal's symmetry, so it could miss a gap that needs orbitals or charges to order, or atoms to pair."], "structure": {"origin_choice": 2, "cell": {"a": 3.644, "c": 7.168}, "sites": [["Ca", "2c", 0.25, 0.25, 0.1551], ["Ge", "2c", 0.25, 0.25, 0.5689], ["N", "2c", 0.25, 0.25, 0.8245]], "relaxed_in": "r²SCAN", "starting_structure": "a calculated one, made by putting other elements into a structure from the Materials Project or the Crystallography Open Database and relaxing it with the learned potential PET-OMat"}, "values": {"band_gap_eV": 0.0}, "ground_state": {"method": "r²SCAN", "program": "dft", "energy_above_hull_meV_per_atom": 33, "band_gap_eV": 0.0, "magnetic_order": "none"}, "run_times": {"this_property": ["HSE06 single point with band energies (6 atoms, 144 k-points, bands at 2 k-points): 13 s on 16 vCPUs (AMD EPYC)."]}}